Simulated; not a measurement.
{"formula": "MgSnN2", "space_group": "Pna2_1", "property": "self-trapping of a carrier as a small polaron", "of": {"carrier": "hole"}, "method": {"name": "r²SCAN supercell at one k-point, searched from several distortions in PBEsol, with the carrier's self-interaction avoided by taking its energy from an orbital of the distorted, neutral cell and its forces from a run with a twentieth of it, and corrected for the cell's size", "program": "VASP 6.6.1, with our DFT code for the permittivities, and pydefect 0.10.1 for the correction", "known_error": "In 34 cases in oxides and halides, of which only three were free holes, it agreed with measurement on whether a carrier traps itself."}, "notes": ["A starting distortion around a single atom was calculated for N, and for no other element.", "The values leave out spin–orbit coupling.", "The remaining notes are on the crystal's structure and ground state.", "The gap in r²SCAN is typically 20 to 30% too narrow, by our tests."], "values": {"trapping_energy_eV": 0.0}, "structure": {"cell": {"a": 5.913, "b": 6.878, "c": 5.477}, "sites": [["Mg", "4a", 0.0831, 0.1246, 0], ["Sn", "4a", 0.0834, 0.6257, 0.0029], ["N", "4a", 0.0788, 0.6221, 0.382], ["N", "4a", 0.0852, 0.1276, 0.3843]], "relaxed_in": "r²SCAN", "starting_structure": "a calculated one from the Materials Project"}, "ground_state": {"method": "r²SCAN", "program": "our DFT code", "energy_above_hull_meV_per_atom": 0, "magnetic_order": "none"}, "notes_on_the_results": {"notes": ["The supercell has 64 atoms, and its images lie 10.6 Å apart. In that cell, at one mean-value k-point, away from Γ, VASP relaxed two starting distortions with PBEsol, and then with r²SCAN the lowest that stayed localised and the likeliest that didn't. In r²SCAN, at that k-point, the undistorted cell's highest filled orbital is 87% on N and 11% on Sn, counting only what lies within spheres about the atoms.", "No self-trapped hole was found. Held on a single N (one with 2 Mg and 2 Sn neighbours), it costs 0.18 eV more than a free hole at the valence-band top, and is on the verge of spreading out. So the trapping energy is given as 0. A large polaron, wider than the cell, isn't ruled out."]}, "run_times": {"this_property": ["Our DFT code, r²SCAN single point (16 atoms, 48 k-points): 25 s on 4 vCPUs (AMD EPYC 7R43).", "Our DFT code, r²SCAN DFPT Γ-point phonons, permittivity and Born charges with their ground state (16 atoms, 72 k-points, 294-point k-mesh for the density and further k-points of its own for the field's response): 64 s on 16 vCPUs (AMD EPYC).", "pydefect, finite-size charge corrections, 4 runs: 2 s each on 4 vCPUs (AMD EPYC), summing to 8 s."]}}